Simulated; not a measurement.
{"material": "B13C2", "space_group": "R-3m (166)", "method": "Plane-wave PAW DFT in our DFT code, on a perfect, fully ordered crystal, which may really be disordered, or stable only at another pressure or temperature. The main method, r²SCAN, relaxed it at 0 K within its space group, and searched its primitive cell for a lower electronic or magnetic state. Its Fermi surface is in r²SCAN, PBEsol, LAK (the meta-GGA of Lebeda, Aschebrock and Kümmel) and HSE06, all from that structure and any moments, with no further search. Spin–orbit coupling is left out unless it's named. The interpolated bands were cut into sheets at a row of energies, for a thermal mean at 295 K, and Chambers's formula was summed over the electrons' semiclassical orbits on them, without magnetic breakdown. Except in any section on phonons, the scattering isn't calculated. Every state is assumed to have either the same mean free path λ or the same relaxation time, whose size then cancels from the weak-field Hall coefficient.", "definitions": "The Hall tensor R is that of E = (R B) × J, and is negative for electrons. Its mean is a third of its trace. The Hall density is 1/|eR|, from that mean, and counts the carriers only for a single round pocket. ρλ is the resistivity times an equal path, and its mean is that of the mean conductivity. The Hall mobility is the size of the mean R over the mean resistivity, so in an anisotropic metal it mixes directions. It's left out where the anisotropy is extreme, or puts it above the mobility for every choice of axes. The ballistic conductance is per area of the named plane. x lies along a, y in the plane of a and b, and z at right angles to both.", "tests": "Our tests, as shares of a Hall tensor's largest component (or of 0.5e-10 m³/C, if that is more), for assumed scattering: in the main method, finer meshes and sheets moved about 4,000 metals' tensors at 0 K by a median 0.3%, about one in 100 by over 10%, and the worst by 56%. Our own sum over the triangles stands in for the orbits where the usual sheets failed, where ρλ differs over tenfold between directions, or where the tensors at 0 and 295 K lie very far apart. In PBEsol, VASP with BoltzTraP2 repeated 131 cells of up to 8 atoms within a median 2.5% for equal paths and 5% for equal times, though a tenth were over about 20% off, and the worst 73%. The finer settings moved the mean transverse magnetoresistance at 100 T nm by a median 0.3% of itself and up to 20%, where it's over 0.001%. HSE06's k-mesh is twice as coarse as the others', and neither it nor the phonons' meshes were tested.", "lab_check": "Our Hall coefficients missed their lab check, which was fixed beforehand for equal paths. In 15 nonmagnetic compounds at room temperature, two of them silicides and none an aluminide, the main method's differed from the measured ones by a median 59%, with one sign wrong, and 5 of 14 elements' signs were wrong too. For equal times the compounds' differed by 57%, with no sign wrong. With the phonons' own scattering they differed by 39%, with no sign wrong, in the 14 that gave a value. Most of the measurements are of films or were read off figures, and three doubtful ones were left out. Other studies of three of our worst misses, which we looked for only afterwards, differ from those used by up to tenfold and lie nearer to ours, so these figures may overstate our errors up to twofold.", "doubts": ["Some of these results are doubtful; see the notes after them."], "with_the_phonons'_scattering": "Its phonons weren't calculated, so its stability is unchecked too.", "Hall_coefficient_at_295_K_for_assumed_scattering_1e-10_m3_C": {"r²SCAN": {"equal_mean_free_paths": {"field along a": 1.1, "field along c": 1.85, "mean": 1.35}, "equal_relaxation_times": {"field along a": 0.689, "field along c": 0.073, "mean": 0.484}}, "PBEsol": {"equal_mean_free_paths": {"field along a": 0.986, "field along c": 1.66, "mean": 1.21}, "equal_relaxation_times": {"field along a": 0.592, "field along c": -0.07, "mean": 0.371}}, "LAK": {"equal_mean_free_paths": {"field along a": 1.25, "field along c": 2.09, "mean": 1.53}, "equal_relaxation_times": {"field along a": 0.884, "field along c": 0.401, "mean": 0.723}}, "HSE06": {"equal_mean_free_paths": {"field along a": 1.14, "field along c": 1.53, "mean": 1.27}, "equal_relaxation_times": {"field along a": 1.12, "field along c": 0.41, "mean": 0.885}}}, "its_mean_for_equal_paths": {"sign": "All 4 methods with a value have it positive, though they share that assumption.", "range_across_methods_1e-10_m3_C": 0.32, "as_percent_of_their_mean_size": 24.0}, "from_that_mean": {"r²SCAN": {"sign": "as of holes", "Hall_density_1e22_per_cm3": 4.62, "Hall_density_per_atom": 0.342, "Hall_mobility_for_each_nm_of_path_cm2_V_s": 0.729}, "PBEsol": {"sign": "as of holes", "Hall_density_1e22_per_cm3": 5.15, "Hall_density_per_atom": 0.382, "Hall_mobility_for_each_nm_of_path_cm2_V_s": 0.645}, "LAK": {"sign": "as of holes", "Hall_density_1e22_per_cm3": 4.09, "Hall_density_per_atom": 0.303, "Hall_mobility_for_each_nm_of_path_cm2_V_s": 0.837}, "HSE06": {"sign": "as of holes", "Hall_density_1e22_per_cm3": 4.92, "Hall_density_per_atom": 0.365, "Hall_mobility_for_each_nm_of_path_cm2_V_s": 0.674}}, "by_band_in_r²SCAN_for_equal_paths": {"about": "The bands near the Fermi level, upwards in energy, but for those with next to no part. Two that a screw axis sticks together on a face of the zone count as one.", "bands": [{"percent_of_the_conductivity": 11.9, "part_of_the_mean_Hall_coefficient_1e-10_m3_C": 1.5}, {"percent_of_the_conductivity": 88.1, "part_of_the_mean_Hall_coefficient_1e-10_m3_C": -0.147}]}, "magnetoresistance": {"about": "The rise of the resistivity in a field, in % and to no finer than 0.001, for equal paths. It depends only on the field times the path. A mean is over fields and currents along x, y and z. These values have no lab check.", "transverse_mean": {"r²SCAN": {"100 T nm": 0.75, "1000 T nm": 28.0}, "PBEsol": {"100 T nm": 0.76, "1000 T nm": 28.0}, "LAK": {"100 T nm": 0.75, "1000 T nm": 28.0}, "HSE06": {"100 T nm": 0.67, "1000 T nm": 27.0}}, "longitudinal_mean": {"r²SCAN": {"100 T nm": 0.45, "1000 T nm": 17.0}, "PBEsol": {"100 T nm": 0.46, "1000 T nm": 17.0}, "LAK": {"100 T nm": 0.45, "1000 T nm": 17.0}, "HSE06": {"100 T nm": 0.45, "1000 T nm": 17.0}}, "in_r²SCAN_at_100_T_nm": {"field along x": {"current along x": 0.53, "current along y": 0.87, "current along z": 0.79}, "field along y": {"current along x": 0.87, "current along y": 0.54, "current along z": 0.8}, "field along z": {"current along x": 0.59, "current along y": 0.59, "current along z": 0.29}}}, "Fermi_surface": {"r²SCAN": {"rho_lambda_1e-16_ohm_m2": {"along a": 23.6, "along c": 13.0, "mean": 18.5}, "mean_speed_1e5_m_s": 3.96, "ballistic_conductance_1e15_S_m2": {"(0001)": 0.502, "(10-10)": 0.35, "(11-20)": 0.347, "(10-11)": 0.366}}, "PBEsol": {"rho_lambda_1e-16_ohm_m2": {"along a": 24.0, "along c": 13.1, "mean": 18.8}, "mean_speed_1e5_m_s": 3.68, "ballistic_conductance_1e15_S_m2": {"(0001)": 0.496, "(10-10)": 0.345, "(11-20)": 0.343, "(10-11)": 0.36}}, "LAK": {"rho_lambda_1e-16_ohm_m2": {"along a": 23.1, "along c": 12.8, "mean": 18.2}, "mean_speed_1e5_m_s": 3.93, "ballistic_conductance_1e15_S_m2": {"(0001)": 0.508, "(10-10)": 0.357, "(11-20)": 0.353, "(10-11)": 0.373}}, "HSE06": {"rho_lambda_1e-16_ohm_m2": {"along a": 24.2, "along c": 13.1, "mean": 18.8}, "mean_speed_1e5_m_s": 4.37, "ballistic_conductance_1e15_S_m2": {"(0001)": 0.493, "(10-10)": 0.341, "(11-20)": 0.339, "(10-11)": 0.36}}}, "at_0_K": {"Hall_coefficient_1e-10_m3_C": {"r²SCAN": {"equal_mean_free_paths": {"field along a": 0.671, "field along c": 1.03, "mean": 0.79}, "equal_relaxation_times": {"field along a": 0.641, "field along c": -0.238, "mean": 0.348}}}, "largest_change_of_a_component_with_finer_meshes_and_sheets_in_r²SCAN": {"equal_mean_free_paths": {"1e-10_m3_C": 0.002, "percent_of_the_largest_component": 0.2}, "equal_relaxation_times": {"1e-10_m3_C": 0.003, "percent_of_the_largest_component": 0.5}}}, "copper_calculated_likewise": {"Hall_coefficient_at_295_K_1e-10_m3_C": {"with_the_phonons'_scattering": {"r²SCAN": -0.399, "PBEsol": -0.389, "RPBE": -0.477}, "equal_mean_free_paths": {"r²SCAN": -0.357, "PBEsol": -0.358, "LAK": -0.35, "HSE06": -0.375}, "equal_relaxation_times": {"r²SCAN": -0.452, "PBEsol": -0.453, "LAK": -0.444, "HSE06": -0.472}}, "transverse_magnetoresistance_at_100_T_nm_percent": {"r²SCAN": 0.027, "PBEsol": 0.027, "LAK": 0.027, "HSE06": 0.028}}, "structure_in_r²SCAN": {"conventional_cell": {"lengths_A": [5.6455, 5.6455, 12.091], "angles_deg": [90.0, 90.0, 120.0]}, "primitive_vectors_A": [[2.8228, 1.6297, 4.0303], [-2.8228, 1.6297, 4.0303], [0.0, -3.2595, 4.0303]], "fractional_sites": [["B", 0.0, 0.0, 0.0], ["B", 0.4923, 0.176, 0.4923], ["B", 0.4923, 0.4923, 0.176], ["B", 0.176, 0.4923, 0.4923], ["B", 0.5077, 0.824, 0.5077], ["B", 0.824, 0.5077, 0.5077], ["B", 0.5077, 0.5077, 0.824], ["B", 0.3034, 0.8185, 0.3034], ["B", 0.3034, 0.3034, 0.8185], ["B", 0.8185, 0.3034, 0.3034], ["B", 0.6966, 0.1815, 0.6966], ["B", 0.1815, 0.6966, 0.6966], ["B", 0.6966, 0.6966, 0.1815], ["C", 0.1188, 0.1188, 0.1188], ["C", 0.8812, 0.8812, 0.8812]]}, "notes_on_the_results": {"doubts": ["In HSE06 the program warned of a possible lower state, with a gap or unpaired spins, though true metals can get that warning too. None was searched for."]}, "run_times": ["r²SCAN relaxation of the crystal, with a search for lower electronic states, in our DFT code (15 atoms): 61 s on 32 vCPUs (Intel Xeon).", "r²SCAN Fermi sheets at 295 K, with their orbits in a magnetic field, in our DFT code (15 atoms): 82 s on 16 vCPUs (AMD EPYC).", "r²SCAN Fermi sheets at 0 K, with their orbits in a magnetic field, in our DFT code, 2 runs (15 atoms): 23 to 40 s each on 16 vCPUs (AMD EPYC 9755).", "PBEsol Fermi sheets at 295 K, with their orbits in a magnetic field, in our DFT code (15 atoms): 77 s on 16 vCPUs (Intel Xeon).", "LAK Fermi sheets at 295 K, with their orbits in a magnetic field, in our DFT code (15 atoms): 121 s on 16 vCPUs (Intel Xeon).", "HSE06 Fermi sheets at 295 K, with their orbits in a magnetic field, in our DFT code (15 atoms): 116 s on 16 vCPUs (Intel Xeon)."]}